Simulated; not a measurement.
{"formula": "Y2Mg", "space_group": "P4/mmm", "property": "orbital make-up of the electronic states", "method": {"name": "r²SCAN, with Löwdin's projections of the states", "program": "our DFT code", "known_error": "In our tests on 61 crystals, our DFT code and VASP agreed within 0.05 eV on a centre and 1 point on a share nine times in ten, but another choice of orbitals often changes a share by 10 to 60% of itself, and typically moves a centre by 0.1 eV, or by 0.3 for an early metal's d and 0.7 for a metal's p."}, "notes": ["Our DFT code projects the states on free atoms' orbitals, made orthogonal by Löwdin's method, and our own script averages over energy, so counts and shares are approximate.", "A shell's centre is the mean energy of the middle 80% of its filled states, over all its element's atoms, and its marks are the means around their 10% and 90% points. Its count includes its share of the bonds, so a formally empty shell has one too.", "Energies are from the Fermi level, and states are counted down to −17 eV. A shell may have gaps between its marks, so its centre is a mean and needn't be a level. Weight in a distant band can pull a mark far out, and the centre too.", "Densities of states are of both spins, and are converged to about 5%, except beside narrow peaks and in dips. Those at the Fermi level are averaged over about 0.1 eV, so beside a steep edge they take in its tail.", "The rest of the states lies in shells that aren't named, such as most elements' outer s, or in no orbital, as between the atoms. Most metals' empty p shells aren't projected on, so their neighbours' counts and shares take in part of that weight.", "The d shell of Y is wide enough to take in part of the neighbours' states, so its weight in the filled states and at the Fermi level can be too high.", "The remaining notes are on the crystal's structure and ground state.", "r²SCAN can give a metal moments that are too large, or that the real one lacks, and can choose the wrong order."], "caution": "The crystal's structure or ground state is in some doubt; see the notes after the results.", "structure": {"cell": {"a": 3.785, "c": 12.462}, "sites": [["Y", "1a", 0, 0, 0], ["Y", "1d", 0.5, 0.5, 0.5], ["Y", "2g", 0, 0, 0.3116], ["Mg", "2h", 0.5, 0.5, 0.1548]], "relaxed_in": "r²SCAN", "starting_structure": "a calculated one from the Alexandria database"}, "values": {"filled_shells": {"Y 4d": {"electrons_per_atom": 2.2, "centre_eV": -0.95, "lower_mark_eV": -2.4, "upper_mark_eV": -0.2}}, "states_at_the_fermi_level_per_eV_per_atom": 1.05, "mean_states_per_eV_per_atom_in_ranges_from_the_fermi_level": {"−1.5 to 0 eV": 0.99, "−0.3 to 0 eV": 1.27, "0 to 0.3 eV": 0.82, "0 to 1.5 eV": 0.91}, "shares_at_the_fermi_level_percent": {"Y 4d": 74, "the rest": 26}, "states_at_the_fermi_level_per_eV_per_atom_of_its_element": {"Y 4d": 1.16}}, "ground_state": {"method": "r²SCAN", "program": "our DFT code", "energy_above_hull_meV_per_atom": 17, "magnetic_order": "ferrimagnetic", "kind_of_order_is_decided_in_this_method": false}, "notes_on_the_results": {"notes": ["Within 1.5 eV of the Fermi level the density of states, per eV and atom and averaged over about 0.1 eV, is highest (1.36) at −0.75 eV. It stays above half of that from −1.18 to +0.42 eV. Within 1.5 eV of the Fermi level it is lowest (0.59) at the lower end of that range.", "The remaining notes are on the crystal's structure and ground state.", "Another structure of this formula, one from the Materials Project in space group Cmcm, lies 8 meV per atom below the crystal.", "The magnetic order is undecided, since most of the net moment is that of Y spins, alone or in chains or layers, on which the other spins' couplings largely cancel, and no order was obtained that differs only in that these alternate.", "In its magnetic order, a distortion shifts atoms by up to 0.02 Å, which is averaged out in the structure that is given."]}, "run_times": {"this_property": ["Our DFT code, r²SCAN single point with density of states, 4 runs (6 atoms, 1,734-point k-mesh for the density of states, spin-polarised): from 25 s (243 k-points) to 3.0 min (980 k-points) on 16 vCPUs, summing to 5.6 min."]}}